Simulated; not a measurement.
{"formula": "SrCuInS3", "space_group": "P2_1/m", "property": "point defect", "of": {"defect": "Li on Sr's site"}, "method": {"name": "r²SCAN supercell at one k-point, searched from several starting structures in PBEsol, corrected for its size, and set against HSE06's band edges", "program": "VASP 6.6.1, with our DFT code for the band edges and the permittivity, and pydefect 0.10.1 for the correction", "known_error": "Twenty-four acceptors' levels were 0.26 eV from measured ones on average, and mostly too deep; formation energies were 0.5 eV off for Schottky and Frenkel pairs, nearly all in halides, and a like calculation of neutral oxygen vacancies was 0.8 eV off."}, "notes": ["Charges from +1 to −1 were calculated, in a supercell of 48 atoms whose images lie 10.2 Å apart. There, at one mean-value k-point, away from Γ, VASP relaxed ten defect structures with PBEsol, and then, with r²SCAN, the best at each charge that the defect held. A relaxation stops, often at its first step in the second functional, once it is predicted to gain under 4 meV more in the first or 8 meV in the second, and that gain is counted. One that runs out of steps may have up to 50 meV left. The size correction (after Kumagai and Oba) uses a static permittivity of 12 to 21 by axis.", "Only the nearest neighbours are listed, so longer bonds may be left out.", "The remaining notes are on the crystal's structure and ground state.", "r²SCAN puts Cu's and Ag's filled d levels too high, so such a compound's gap is typically 0.6 to 1.1 eV too narrow, and can close."], "caution": "Some of these results are doubtful; see the notes after them.", "structure": {"cell": {"a": 8.117, "b": 3.914, "c": 8.478, "beta": 104.28}, "sites": [["Sr", "2e", 0.1881, 0.25, 0.2435], ["Cu", "2e", 0.0696, 0.25, 0.5795], ["In", "2e", 0.667, 0.25, 0.1561], ["S", "2e", 0.1117, 0.25, 0.8631], ["S", "2e", 0.56, 0.25, 0.8422], ["S", "2e", 0.7754, 0.25, 0.4702]], "relaxed_in": "r²SCAN", "starting_structure": "a calculated one from the Open Quantum Materials Database"}, "values": {"host_band_gap_eV": 1.67, "stable_charges": [0, -1], "further_charges_may_be_stable": true, "transition_levels": [{"charges": "0/-1", "above_valence_band_eV": null, "below_conduction_band_eV": null}], "formation_energy_with_fermi_level_at_valence_band_top_eV": {"+1": 1.61, "0": null, "-1": 0.94}, "formation_energy_with_fermi_level_in_mid_gap_eV": 0.11, "growth_for_these_energies": {"favours_the_defect": "most", "chemical_potentials_from_elements_at_0_K_eV": {"Li": -2.02, "Sr": -4.33}, "in_equilibrium_with": ["the phases into which the crystal would decompose, in its place", "solid SrS from the Materials Project", "solid CuInS₂ from the Materials Project", "solid Cu₂InS₃ from Alexandria", "solid LiInS₂ from the Materials Project"]}}, "ground_state": {"method": "r²SCAN", "program": "our DFT code", "energy_above_hull_meV_per_atom": 48, "magnetic_order": "none"}, "notes_on_the_results": {"notes": ["Aligned by the mean electrostatic potential, HSE06's valence-band top lies 0.66 eV below r²SCAN's, and its conduction-band bottom 0.01 eV above r²SCAN's, whose gap is 1.00 eV with the supercell's settings. Unless it is said below, a deep level stays put while those edges move, so its depth changes by that edge's shift.", "The level (0/−1) isn't settled: at a charge of 0, the search for a trapped hole found only one that has at most a quarter of its orbital on any one atom, and whose depth this method can't give. It isn't known whether the defect can turn positive.", "At a charge of −1, it has 5 S at 2.62 to 3.19 Å and 1 Cu at 3.06 Å, where Sr had 7 S at 3.05 to 3.13 Å and 3 Cu at 3.22 to 3.46 Å (of which 2 Cu are now 4.02 Å away and 3 S are now 4.49 to 4.52 Å away), and lies 1.7 Å off the site.", "At a charge of +1 it or the atoms near it can rearrange, but the best such structure that was found misses being stable by 0.73 eV where it comes nearest: it has 3 S at 2.44 to 2.63 Å and 2 Cu at 3.66 Å, where Sr had 7 S at 3.05 to 3.13 Å and 3 Cu at 3.22 to 3.46 Å (of which 1 Cu is now 3.56 Å away and 4 S are now 3.32 to 3.76 Å away), and lies 0.9 Å off the site.", "These energies put the crystal 48 meV per atom above its competing phases of other formulas, so it is taken as level with them, which narrows the chemical potentials' range or fixes them.", "These further numbers aren't settled. A state at a charge of 0 isn't counted, since a carrier might trap itself more deeply. If it is counted, then by r²SCAN's own states, at +1, 0 and −1, (0/−1) lies 0.50 eV above the valence-band top. At a charge of 0 the search for a trapped hole found one that is bound by 0.23 eV, but only 24% of it lies on its leading atom. The distortion that traps the hole costs 0.39 eV, so that its light would peak at 1.05 eV.", "These numbers aren't settled, and are only for information. With the Fermi level at the valence-band top, the formation energy came out at 0.87 eV or less at a charge of 0. A bound isn't a run's energy, but that of the next charge with a weakly bound carrier added.", "With the Fermi level less than 0.72 eV below the conduction-band bottom its energy is below zero, so it would form until it had pushed the Fermi level back."]}, "run_times": {"this_property": ["Our DFT code, r²SCAN single point (12 atoms, 36 k-points): 11 s on 4 vCPUs (Intel Xeon).", "Our DFT code, HSE06 single point with band energies (12 atoms, 70 k-points, bands at 1 k-point): 97 s on 16 vCPUs (AMD EPYC).", "Our DFT code, r²SCAN single point with band energies (12 atoms, 72 k-points, bands at 4 k-points): 20 s on 4 vCPUs (Intel Xeon).", "Our DFT code, r²SCAN DFPT Γ-point phonons, permittivity and Born charges with their ground state (12 atoms, 80 k-points, further k-points of its own for the field's response): 91 s on 16 vCPUs (Intel Xeon).", "pydefect, finite-size charge corrections, 19 runs: 1 to 3 s each on 4 vCPUs, summing to 43 s.", "Its runs, timed or not, include those on the perfect crystal, and any on an element, but not those behind its hull of competing phases."]}}